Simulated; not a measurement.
{"molecule": "SiF2(NiPr2)", "what": "The cross section and rate for the ionisation of (diisopropylamido)difluorosilicon by electrons, with its polarisability, in the gas", "formula": "C6H14F2NSi", "ligands": {"NiPr2": "diisopropylamido"}, "about": "Each species is calculated as one molecule in vacuum, in its lowest form found. Molecules are chosen to fill series, and some have never been made.", "series": ["The ions of Si(NiPr2)X2, in the gas", "The ions of SiF2X, in the gas", "The ions of SiFₙ(NiPr2), in the gas"], "method": {"structure": "The lowest form found of the neutral, a doublet, from starts that the learned potential OrbMol-v2 proposed. It was relaxed in ωB97X-D3(BJ), in PySCF.", "cross_section": "The binary-encounter-Bethe (BEB) model of Kim and Rudd (Phys. Rev. A 50, 3954), a formula with no fitted constant, on the binding and kinetic energies of Hartree–Fock orbitals from PySCF 2.15.1. Those are in def2-TZVP. The level with the largest share (98%) of the orbital that ωB97X-D3(BJ)'s ion lacks is moved to ωB97M-V's vertical ionisation energy, as is any that lies above that, and the others keep Hartree–Fock's energies, which are often too deep. The rates depend strongly on those levels, so they're rougher than the peak. It's the total over all the ions that a collision gives, but leaves out excitation followed by autoionisation. Orbitals of like energies are listed together. Atoms beyond Ne have that basis uncontracted, and SBKJC core potentials, after Huo and Kim (Chem. Phys. Lett. 319, 576). Ionisation from those cores is left out.", "on_G₀W₀'s_levels": "The same sum, on ωB97X-D3(BJ)'s orbitals in that basis, with their binding energies from PySCF's G₀W₀ (density-fitted, by analytic continuation), and with no level moved. Each estimates a band of the photoelectron spectrum, without spin–orbit coupling, though beyond about 20 eV a real band often breaks up into satellites. Levels that DFT puts deeper than 40 eV only keep DFT's energies, and are marked so. A level's make-up is Löwdin's, in the free atoms' orbitals. Each spin has levels of its own, which only roughly stand for the ion's multiplets.", "dipole_and_polarisability": "ωB97M-V without its VV10 term, in PySCF, with all electrons in x2c-TZVPPall and diffuse functions. The polarisability is the electronic part alone, from the dipole in small static fields."}, "checks_against_measurements": ["On 13 measured peak cross sections of main-group molecules (etchants, CO2 and halides of Si, Ga, Ge and Sn), BEB on Hartree–Fock's levels is off by a mean of 1.54 Å² (20.6%), and it misses the limits that were set beforehand (20% in values, 50% in their differences, and 85% of those with the right sign). Its mean signed error is -9.8%, and its largest is 3.71 Å². Its differences between related molecules are 38% off, and 10 of the 11 that are clearly not zero have the right sign. On those 13, BEB on G₀W₀'s levels is off by 22.7%, and misses the limits too. On 7 more (alcohols, oxides of nitrogen and C2H2), which are too few to judge, the two are off by 12.5% and 20.6%, or 16.1% and 19.5% with a rough value for SiMe4.", "The rates, and the cross sections away from the peak, aren't checked.", "On 240 measured photoelectron bands up to 20 eV, of 50 small closed-shell molecules with no metal (matched in order), G₀W₀ is off by a mean of 0.24 eV (1.6%) and at most 1.0 eV, which passes the limit of 3% that was set beforehand. On 58 measured first bands of closed shells, many with heavy atoms, G₀W₀ is off by a mean of 0.15 eV (1.3%) and at most 0.5 eV, which passes the limit of 3% that was set beforehand. Radicals' aren't checked.", "On 16 measured polarisabilities (of hydrides, halides, three metallocenes and OsO4), ωB97M-V is off by a mean of 0.31 Å³ (3.6%), which passes the limit of 6% that was set beforehand, as do its trends. It had no case like this one, so this counts as unchecked."], "vertical_ionisation_energy_eV": {"ωB97M-V": 7.8, "PBE0-D3(BJ)": 7.81, "r²SCAN-D4": 7.69, "B2GP-PLYP-D3(BJ)": 7.78}, "Hartree–Fock_orbitals_[binding_eV,kinetic_eV,electrons]": [[9.3, 37.9, 1, "moved to the ionisation energy"], [10.1, 43.5, 1], [11.1, 38.2, 1], [12.7, 34.1, 2], [13.1, 34.3, 4], [13.9, 32.5, 4], [14.7, 28.5, 2], [14.7, 30.4, 4], [15.4, 28.4, 2], [16.2, 29.3, 4], [16.5, 30.5, 2], [17.0, 57.5, 2], [17.4, 74.4, 2], [17.7, 65.9, 2], [17.9, 55.5, 1], [18.1, 61.6, 1], [18.2, 73.7, 1], [18.6, 73.2, 1], [18.8, 51.6, 2], [19.0, 74.8, 1], [19.4, 78.4, 1], [20.4, 56.2, 2], [21.7, 46.7, 2], [22.6, 35.4, 2], [25.6, 34.9, 4], [27.2, 39.4, 2], [29.1, 36.3, 2], [33.2, 44.2, 2], [43.1, 102.6, 4], [305.8, 435.9, 12], [423.1, 601.8, 2], [715.2, 1013.4, 4]], "BEB_cross_section_Å²": {"8 eV": 0.02, "10 eV": 0.239, "12 eV": 0.588, "15 eV": 1.71, "20 eV": 5.68, "30 eV": 12.7, "50 eV": 19.1, "70 eV": 21.0, "100 eV": 20.9, "200 eV": 17.2, "500 eV": 10.4, "1000 eV": 6.35}, "its_peak": {"eV": 83, "Å²": 21.2}, "BEB_rate_coefficient_for_Maxwellian_electrons_m³_per_s": {"kT = 2 eV": {"value": 4e-16, "with_the_methods'_highest_and_lowest_ionisation_energies": [4e-16, 4.2e-16]}, "kT = 3 eV": {"value": 3e-15, "with_the_methods'_highest_and_lowest_ionisation_energies": [3e-15, 3.1e-15]}, "kT = 5 eV": {"value": 2.1e-14, "with_the_methods'_highest_and_lowest_ionisation_energies": [2.1e-14, 2.1e-14]}, "kT = 10 eV": {"value": 1.2e-13, "with_the_methods'_highest_and_lowest_ionisation_energies": [1.2e-13, 1.2e-13]}}, "on_G₀W₀'s_levels": {"G₀W₀_levels_[binding_eV,kinetic_eV,electrons,make-up]": [[8.2, 38.8, 1, "28% N 2p, 25% Si 3s"], [9.1, 44.7, 1, "62% N 2p"], [9.9, 42.7, 1, "44% N 2p"], [11.9, 36.0, 2, "48% C 2p, 35% H 1s"], [12.4, 34.8, 4, "64% C 2p, 30% H 1s"], [13.1, 33.6, 4, "56% C 2p, 31% H 1s"], [13.8, 34.8, 3, "50% C 2p, 31% H 1s"], [13.9, 31.2, 3, "56% C 2p, 34% H 1s"], [14.5, 29.4, 1, "70% C 2p, 26% H 1s"], [14.5, 36.1, 1, "62% C 2p, 23% H 1s"], [14.9, 75.9, 2, "78% F 2p"], [15.1, 46.9, 1, "37% C 2p, 33% F 2p"], [15.1, 73.9, 1, "80% F 2p"], [15.2, 60.1, 2, "55% F 2p, 26% C 2p"], [15.3, 34.2, 2, "57% C 2p, 24% H 1s"], [15.3, 38.8, 2, "50% C 2p"], [15.8, 58.4, 2, "57% F 2p, 25% C 2p"], [16.1, 63.0, 2, "68% F 2p"], [16.3, 48.7, 1, "37% C 2p, 33% F 2p"], [16.3, 54.8, 1, "45% F 2p, 31% C 2p"], [17.0, 66.6, 2, "66% F 2p"], [17.1, 35.3, 2, "50% C 2p"], [18.3, 57.5, 2, "50% F 2p"], [19.4, 40.9, 2, "20% N 2p"], [20.3, 35.8, 2, "28% C 2s, 26% H 1s"], [22.6, 35.8, 4, "48% C 2s, 33% H 1s"], [23.7, 40.4, 2, "39% C 2s, 22% H 1s"], [25.3, 37.2, 2, "61% C 2s, 20% H 1s"], [28.2, 44.9, 2, "38% N 2s, 30% C 2s"], [36.9, 102.8, 4, "86% F 2s"], [279.9, 435.5, 12, "99% C 1s", "DFT's"], [392.1, 601.3, 2, "100% N 1s", "DFT's"], [673.5, 1012.8, 4, "100% F 1s", "DFT's"]], "BEB_cross_section_Å²": {"10 eV": 0.231, "12 eV": 0.671, "15 eV": 2.38, "20 eV": 7.33, "30 eV": 15.2, "50 eV": 22.1, "70 eV": 23.9, "100 eV": 23.7, "200 eV": 19.3, "500 eV": 11.5, "1000 eV": 7.04}, "its_peak": {"eV": 80, "Å²": 24.0}, "BEB_rate_coefficient_for_Maxwellian_electrons_m³_per_s": {"kT = 2 eV": 4.7e-16, "kT = 3 eV": 3.8e-15, "kT = 5 eV": 2.7e-14, "kT = 10 eV": 1.5e-13}, "agreement": "Its first level, at 8.23 eV, is 6% above ωB97M-V's vertical ionisation energy. Its peak is 14% above that on Hartree–Fock's levels, and its rate at kT = 3 eV is 26% above theirs."}, "in_ωB97M-V": {"dipole_moment_D": 3.15, "mean_polarisability_Å³": 16.4}, "atoms_in_ωB97X-D3(BJ)_Å": "Si 0.000 0.000 0.000; F -0.986 1.103 0.631; F 0.475 0.561 -1.430; C -1.138 -1.980 -2.637; C -0.562 -2.416 -1.288; C 0.941 -2.697 -1.371; N -0.884 -1.438 -0.232; C -1.788 -1.872 0.850; C -3.186 -2.182 0.311; C -1.210 -3.028 1.670; H -2.223 -1.812 -2.559; H -0.960 -2.752 -3.404; H -0.671 -1.043 -2.975; H -1.053 -3.359 -1.002; H 1.328 -3.032 -0.396; H 1.149 -3.479 -2.117; H 1.497 -1.796 -1.674; H -1.888 -1.007 1.527; H -3.590 -1.316 -0.234; H -3.173 -3.047 -0.372; H -3.870 -2.424 1.139; H -1.877 -3.275 2.511; H -0.224 -2.759 2.078; H -1.092 -3.941 1.064", "run_times": ["ωB97X-D3(BJ) relaxations of a neutral species, with its vibrations, and its single points in four functionals and with spin–orbit coupling, and its ions at that structure, its Hartree–Fock orbitals and its dipole in small fields, in PySCF (24 atoms): 3,027 s on 8 vCPUs (AMD EPYC).", "ωB97X-D3(BJ) single points of a neutral and its cation, with the neutral's Hartree–Fock orbitals and G0W0 levels, in PySCF (24 atoms): 648 s on 8 vCPUs (AMD EPYC)."]}